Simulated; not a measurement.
{"film": "amorphous In–Ga–Zn oxide (In:Ga:Zn = 1:1:2)", "defect": "an oxygen vacancy", "method": "Plane-wave PAW DFT in VASP 6.6.1, with the potentials In_d, Ga_d_GW, Zn, O and H, at 450 eV, in a periodic amorphous cell of about 72 metal atoms, made self-consistent at the one k-point (¼, ¼, ¼). Each run begins with a rough one in PBEsol, which in a charged cell gives a BRMIX warning, as it starts from neutral atoms. Every run is a single point at a structure that r²SCAN relaxed in our DFT code, in a cell that a learned potential had quenched. A defect's structure is a minimum from a search about one site. It needn't be the lowest there, nor its charge the stable one. The cell has one defect for about 100 O, and a uniform background cancels any charge. Its O are matched to the perfect film's by the least movement, which also names any vacant site, and a distance from the defect is from the nearest of that site and its H. r²SCAN and LAK are meta-GGAs, and HSE06 is a screened hybrid. A quadrupole coupling, as NMR sees it, is C_Q = eQV_zz/h, where V_zz is the largest principal value in size of the electric field gradient at the nucleus, with the atoms at rest and no spin. η is that tensor's asymmetry, from 0 to 1, and near 1 the sign of C_Q means little. Q is 2.85783 for ²H, −25.58 for ¹⁷O, 772 for ¹¹⁵In, 107 for ⁷¹Ga and 122 for ⁶⁷Zn, in mb (Pyykkö, Mol. Phys. 116, 1328, 2018), the last good to 8%. The cores are frozen, so their polarisation is left out. The atoms described are any H, any hydroxyl's O, the nearest metal to any H on metal and, where electrons are trapped, the nearby metal or pair of metals whose spheres gain most s electrons in r²SCAN. Beside an H, those must also match the metals that hold the electrons in our DFT code. If that leaves no O or no metal, the most changed one is added, which is that within 4 Å whose 1s level the defect moves most, up or down. In, Ga and Zn count as bonded to O within 2.65, 2.35 and 2.5 Å, and to H within 2.45, 2.2 and 2.25, and H to O within 1.3.", "film's_making": "The film is modelled by 8 cubic, periodic and stoichiometric cells of 162 atoms, with no surface and no hydrogen of their own. A learned potential cooled each from a melt, at 30 K/ps from 1,900 to 700 K, at no pressure. Most compositions were cooled more slowly, but those like this one then tend to crystallise. r²SCAN relaxed the cells to zero pressure, though a cube keeps a shear stress of about 1 GPa, and aged them: it put a vacancy (neutral, and +2) or a proton at each O, or a hydride beside each metal atom, relaxed, undid that and relaxed again, and kept any form that was over 0.04 eV lower with no O–O or metal–metal bond. A wider search can still find lower ones. A sputtered or ALD film isn't made so, and its structure may differ.", "known_errors": "Against PySCF's r²SCAN with all electrons in 11 small molecules, the gradients at In, Ga and Zn were on average 10 to 12% too small with the usual potentials, and 2 to 4% with semicore ones, which free the next s and p shells. With either they were about 4% too small at O, and 3% too large at H. In four cells of amorphous InGaZnO₄, semicore potentials raised In's by 10%, Ga's by 9% and Zn's by 4%. No value here is corrected for that. In five defects' cells with the usual potentials, a cutoff of 600 eV or four k-points moved an element's in r²SCAN by under 1% on average. No larger cell was tried, and no second code has repeated a film.", "lab_check": "Against seven measured couplings of Zn, Ga and O in crystalline oxides and hydroxides, r²SCAN's median miss was 20%, which misses our bar of 15%, LAK's 20% and HSE06's 18%. r²SCAN's were 20 to 26% too small at three Ga, 43% at the one Zn, and up to 17% too large at three O. With semicore potentials, which we tried afterwards, its median miss was 18%. We found none at In or H, or in a film.", "series": "Quadrupole couplings: oxygen vacancies in amorphous In–Ga–Zn oxide (In:Ga:Zn = 1:1:2)", "cell": {"name": "cell 4, site 83", "atoms_with_no_defect": "In18 Ga18 Zn36 O90", "side_Å": 12.73, "film's_density_g/cm³": 5.67}, "charge": "+2", "metals_about_the_vacant_site_in_the_perfect_film": "InGa2", "atoms_within_4_Å_of_the_defect_or_described_below,_by_their_numbers_in_this_cell,_xyz_in_Å": "the vacant site: 0.00 0.00 0.00; In 10: 1.77 -1.20 0.58; O 156: 2.31 -0.54 -1.37; O 119: -2.27 -0.69 1.61; O 152: 0.24 0.75 -2.85; O 78: 0.57 -2.11 2.04; Ga 30: 1.85 1.04 -2.13; O 133: 0.85 -2.79 -0.81; O 92: 1.90 2.25 -0.73; Ga 25: -2.20 1.10 1.80; Zn 47: -0.90 -2.50 -1.54; O 115: -2.84 -0.05 -1.28; O 150: -0.74 2.09 2.20; O 87: 2.68 0.49 1.66; Ga 21: -1.15 -1.79 2.65; Ga 22: -3.20 -1.24 0.03; O 83: -2.75 2.14 0.40; O 95: -2.18 -2.77 -0.14; Zn 64: 2.73 2.35 1.21; Zn 49: -0.62 2.43 -2.96", "about_this_form": ["The perfect film here is a lower form of the cell, to which the search for this defect led."], "nuclei": [{"nucleus": "¹⁷O of atom 156", "is": "the most changed O within 4 Å", "neighbours_(and_how_many_O_each_metal_has)": "Ga at 1.82 Å (4 O), In at 2.09 Å (5 O), In at 2.13 Å (5 O)", "from_the_defect_Å": 2.74, "in_the_perfect_film": "Ga at 1.81 Å (4 O), In at 2.04 Å (5 O), In at 2.17 Å (6 O)", "moved_from_there_Å": 0.19, "in_the_perfect_film_in_r²SCAN": {"C_Q_MHz": 3.89, "η": 0.85}, "C_Q_MHz": {"r²SCAN": 5.07, "LAK": 4.8, "HSE06": 5.29}, "η": {"r²SCAN": 0.49, "LAK": 0.5, "HSE06": 0.48}}, {"nucleus": "¹¹⁵In of atom 10", "is": "the most changed metal within 4 Å", "neighbours": "O at 2.10, 2.13, 2.14, 2.20 and 2.31 Å; nearest metal Ga at 3.01 Å", "from_the_defect_Å": 2.21, "in_the_perfect_film": "O at 2.08, 2.14, 2.17, 2.21, 2.27 and 2.37 Å; nearest metal Ga at 2.89 Å", "moved_from_there_Å": 0.22, "in_the_perfect_film_in_r²SCAN": {"C_Q_MHz": 209, "η": 0.62}, "C_Q_MHz": {"r²SCAN": 241, "LAK": 237, "HSE06": 255}, "η": {"r²SCAN": 0.8, "LAK": 0.81, "HSE06": 0.79}}], "other_atoms_within_4_Å": {"columns": "the atom (and its neighbours), its distance from the defect in Å, C_Q in MHz in the perfect film in r²SCAN, the same here in r²SCAN, LAK and HSE06, and η here in r²SCAN", "rows": ["O 119 (Ga3) 2.86 5.88 5.50 5.05 5.76 0.19", "O 152 (InGaZn) 2.96 5.02 4.87 4.46 5.07 0.68", "O 78 (InGaZn) 2.99 5.21 6.22 5.83 6.46 0.43", "Ga 30 (4 O) 3.00 12.2 25.2 25.3 26.1 0.50", "O 133 (InZn3) 3.03 -1.84 -1.65 -1.58 -1.71 0.68", "O 92 (InGaZn2) 3.04 2.41 3.55 3.37 3.62 0.60", "Ga 25 (4 O) 3.05 -12.9 -20.4 -20.4 -21.4 0.95", "Zn 47 (3 O) 3.07 46.7 53.0 54.0 53.4 0.16", "O 115 (Ga2Zn) 3.12 4.23 4.24 3.87 4.44 0.61", "O 150 (Ga2Zn) 3.12 -4.57 -3.86 -3.59 -4.03 0.52", "O 87 (InGaZn) 3.19 5.19 5.88 5.54 6.06 0.02", "Ga 21 (4 O) 3.40 2.2 6.0 6.1 6.3 0.62", "Ga 22 (4 O) 3.43 18.8 21.2 21.3 22.2 0.18", "O 83 (Ga2Zn2, was Ga2Zn) 3.51 -3.65 -4.53 -4.27 -4.74 0.60", "O 95 (Ga2Zn) 3.53 4.62 4.62 4.34 4.78 0.04", "Zn 64 (4 O) 3.79 -23.6 -24.8 -24.9 -26.3 0.45", "Zn 49 (4 O) 3.88 -26.6 -24.8 -25.2 -26.2 0.83"]}, "run_times": ["r²SCAN ground state, with core levels and field gradients, in VASP, 2 runs (161 to 162 atoms): 534 to 654 s each on 16 vCPUs (AMD EPYC, Intel Xeon).", "LAK ground state, with core levels and field gradients, in VASP (161 atoms): 870 s on 16 vCPUs (AMD EPYC).", "HSE06 ground state, with core levels and field gradients, in VASP (161 atoms): 3,700 s on 16 vCPUs (AMD EPYC)."]}